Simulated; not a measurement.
{"formula": "Mn3Pd4Cu", "space_group": "Fmmm", "property": "magnetocrystalline anisotropy and orbital moments", "method": {"name": "r²SCAN with spin–orbit coupling, in the projected form, by second variation, summed by tetrahedra", "program": "dft", "known_error": "On 20 ferromagnetic metals in our tests, given their measured structures and orders, it had the measured easy direction for 16 and the anisotropy constant within a factor of two for 10, but another order can reverse its sign. r²SCAN has no unique form for spins that can tilt. On 60 random magnets with small cells, in the DFT code but with smearing, older PAW data and coarser k-meshes, the spin–orbit part in its multicollinear form, which we trust less, differed from the projected form's by a median of 21%, and had the other sign for 6. In the projected form, second variation came within 10% of self-consistent runs for 56 of the 58 of those that had both."}, "notes": ["The remaining notes are on the crystal's structure and ground state.", "r²SCAN can give a metal moments that are too large, or that the real one lacks, and can choose the wrong order.", "r²SCAN's large moments on Mn made several metals' volumes over 5% too large in our tests."], "caution": "Some of these results are doubtful; see the notes after them.", "values": {"anisotropy_constant_MJ_per_m3": 0.3, "anisotropy_energy_meV_per_magnetic_atom": 0.071, "easy_axis": "c", "hard_axis": "b", "direction_is_clear_of_the_k_point_error": true, "orbital_moments_μB": {"spins along c": {"Mn1": 0.012, "Mn2": 0.012, "Cu": 0.006}, "spins along a": {"Mn1": 0.01, "Mn2": 0.012, "Cu": 0.007}}}, "structure": {"cell": {"a": 5.676, "b": 7.153, "c": 11.329}, "sites": [["Mn", "4a", 0, 0, 0], ["Mn", "8i", 0, 0, 0.2545], ["Pd", "16j", 0.25, 0.25, 0.1242], ["Cu", "4b", 0, 0, 0.5]], "relaxed_in": "r²SCAN", "starting_structure": "a calculated one from the Alexandria database"}, "ground_state": {"method": "r²SCAN", "program": "dft", "energy_above_hull_meV_per_atom": 0, "magnetic_order": "antiferromagnetic"}, "notes_on_the_results": {"notes": ["In the calculated order, spins are opposed in all of the Mn2–Mn2 pairs at 2.84 Å and in all of the Mn1–Mn2 pairs at 2.88 Å. An element's sites are numbered as they come in the structure. The real crystal's pattern can be another.", "Spin–orbit coupling is added to the collinear state by second variation. In r²SCAN the spin moments within atomic spheres are Mn1 ±4.16, Mn2 ±4.10, Cu ±0.07 μB.", "The easiest direction is c. Spins along a cost 0.071 meV per magnetic atom more, and along b, the hardest, 0.229. The barrier between the first two is K = 0.298 MJ/m³, to within about 0.012 from the k-points and how they are summed.", "In meV per magnetic atom, the energy along a less that along c is made of +0.068 from spin–orbit coupling in second variation with smearing, +0.000 from removing the smearing and +0.003 from the dipolar fields between the atoms (without a sample's shape). Half the change in each element's spin–orbit energy is Mn +0.001, Pd +0.058, Cu +0.007. That splits what two elements cause together equally between them, and would add up to the first part if second order were exact.", "Orbital moments are means over a site's atoms, projected on orthogonalised (Löwdin) atomic orbitals, in second variation, and positive where parallel to the atom's spin.", "The dipolar part is summed over the spin density of the run without spin–orbit coupling. It leaves out each atom's field on itself, taking an atom to be all the points that lie nearest to it.", "In its projected form, r²SCAN sees the spin density only along the direction that is being tested, so a tilt of the spins away from that direction has no exchange field.", "The finest k-mesh has 1,728 points. The directions' energies are summed on it by tetrahedra, which have no smearing but converge more slowly with the k-mesh. The density, the spin and orbital moments and the elements' shares have a Gaussian smearing of 0.1 eV. The PAW data and the cutoff, of 528 eV, are the defaults of the DFT code.", "The anisotropy is for 0 K, and includes the dipolar energy. We haven't tested the orbital moments against measurements. The anisotropy belongs to the distorted crystal, and can be quite different in space group I4/mmm, with which the relaxation began.", "The remaining notes are on the crystal's structure and ground state.", "The crystal's relaxation began in space group I4/mmm with 8 atoms in the primitive cell, and didn't keep that symmetry.", "Against the structure on which the magnetic orders were first compared, the lowest one's relaxation strains the crystal by up to 12.9%."]}, "run_times": {"this_property": ["r²SCAN single point (16 atoms, 216 k-points, spin-polarised): 26 s on 8 vCPUs (Intel Xeon).", "NumPy and SciPy, dipolar sum over the spin density: 6 s on 8 vCPUs (Intel Xeon).", "r²SCAN single point with force-theorem magnetic anisotropy, continued from the converged state (16 atoms, 216 k-points, 1,728-point k-mesh for the non-self-consistent bands, spin-polarised): 4.9 min on 8 vCPUs (Intel Xeon).", "Together these used 43 vCPU-minutes."]}}